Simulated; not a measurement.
{"formula": "Fe3Pt", "space_group": "Pm-3m", "property": "a structure, formation energy and energy above competing phases from up to four learned potentials", "method": {"name": "a look by learned potentials, starting from the crystal as relaxed in r²SCAN", "program": "UPET 0.3.1; MACE 0.3.16; ASE 3.30", "run_in": "the learned potential PET-OMATPES", "as_run": ["Learned potentials relaxed the crystal again, with its symmetry kept, so the structure and all values here come from their relaxations and not from DFT's. They give no moments and no gap. This is PET-OMATPES's structure."], "in_general": "Up to four learned potentials, and not DFT, relax the crystal, its elements and its likeliest competing phases: PET-MAD 1.6 and PET-OMATPES, which learned r²SCAN, and PET-OMat and MACE-MPA-0, which learned PBE. The first that suits it gives the values. None has dispersion or tells magnetic orders apart. For nine in ten dense, nonmagnetic crystals, volume was within 1% of r²SCAN's, and energy above competing phases within 25 meV per atom. ASE relaxes each structure, and our own scripts compare their energies. A gas is taken as a solid, with a fixed correction to r²SCAN's gas in the potentials that learned that functional.", "caveats": ["In our tests against r²SCAN, PET-OMATPES's formation energies were typically 0.1 eV too high for each Fe (with a scatter of 0.15)."]}, "notes": ["potential | learned from | space group | volume (Å³ per atom) | formation energy (eV per atom) | height above the lowest mixture (meV per atom) | height above the formula's lowest other listed structure (meV per atom)", "In our tests against r²SCAN, PET-OMATPES's formation energies were typically 0.1 eV too high for each Fe (with a scatter of 0.15).", "Fixed settings of the potentials' relaxations of a crystal and its competing phases, unless a run says otherwise: BFGS moves the atoms and the cell together, in steps of up to 0.15 Å, until the forces are under 0.003 eV/Å or ten energies in a row lie within 0.04 meV per atom. It stops after 300 steps, or fewer in a cell of over 20 atoms, and has then settled only if its energy moved by under 2 meV per atom in the last fifth of those steps."], "structure": {"cell": {"a": 3.746}, "sites": [["Fe", "3c", 0, 0.5, 0.5], ["Pt", "1a", 0, 0, 0]], "relaxed_in": "r²SCAN", "starting_structure": "a measured one from the Crystallography Open Database"}, "values": {"volume_in_a_learned_potential_at_its_own_relaxed_structure_in_Å³_per_atom": 13.1, "formation_energy_in_a_learned_potential_at_its_own_relaxed_structures_in_eV_per_atom": -0.156, "energy_above_competing_phases_in_a_learned_potential_at_its_own_relaxed_structures_in_meV_per_atom": 51}, "notes_on_the_results": {"notes": ["Learned potentials relaxed the crystal again, with its symmetry kept, so the structure and all values here come from their relaxations and not from DFT's. They give no moments and no gap. This is PET-OMATPES's structure.", "Relaxed Fe₃Pt: space group Pm-3m, 4 atoms in the primitive cell, 13.10 Å³ per atom, 11.49 g/cm³", "{\"group\": \"Pm-3m\", \"cell\": {\"a\": 3.742}, \"sites\": [[\"Fe\", \"3c\", 0, 0.5, 0.5], [\"Pt\", \"1a\", 0, 0, 0]]}", "Neighbours: Fe has 8 Fe at 2.65 Å and 4 Pt at 2.65 Å [cuboctahedron]. Pt has 12 Fe at 2.65 Å [cuboctahedron]. The shortest Pt–Pt distance is 3.74 Å.", "PET-OMATPES | r²SCAN | Pm-3m | 13.10 | −0.156 | 42 | 51", "PET-OMat | PBE | Pm-3m | 13.06 | −0.083 | 36 | 3", "MACE-MPA-0 | PBE | Pm-3m | 13.09 | −0.073 | 44 | 16", "Each potential's energies are on its own scale. It relaxed the elements too, and the listed phases that were likeliest to compete: 10 compounds of other formulas and 2 other structures of this formula. In PET-OMATPES the energy above these competing phases is 51 meV per atom, which is the height above the lowest other listed structure.", "PET-MAD is left out, since it learned from calculations without spin. Given the above, the following numbers count as no result, and can be far off. PET-MAD gave a volume of 11.25 Å³ per atom, a formation energy of −0.225 eV per atom, a height of 8 meV per atom above the lowest mixture and a height of −7 meV per atom above the formula's lowest other listed structure.", "In PET-OMATPES, the lowest mixture is 83% Fe₄Pt (from Alexandria, space group I4/m) and 17% FePt (from the Materials Project, space group P4/mmm), by atoms. In PET-OMat and MACE-MPA-0, it is 50% elemental Fe (space group Im-3m) and 50% FePt (from the Materials Project, space group P4/mmm), by atoms. In PET-MAD, it is 84% Fe₈Pt (from Alexandria, space group I4/mmm) and 16% elemental Pt (space group Fm-3m), by atoms. In PET-OMATPES, PET-OMat and MACE-MPA-0, the formula's lowest other listed structure is Fe₃Pt (from Alexandria, space group Pm-3n). In PET-MAD, it is Fe₃Pt (structure by analogy, space group I4/mmm).", "Relaxing the crystal took 2 steps in PET-OMATPES (from PET-OMat's result), 2 steps in PET-OMat and 2 steps in MACE-MPA-0."]}, "run_times": {"this_calculation": ["The learned potentials MACE-MPA-0, PET-MAD, PET-OMat and PET-OMATPES, relaxation in each, 17 runs: from 17 s (2 atoms) to 36 s (16 atoms) on 4 vCPUs (AMD EPYC), summing to 7.5 min."]}}